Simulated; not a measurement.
{"formula": "IrSe2F", "space_group": "C2/m", "property": "spin–orbit splittings at the band edges", "method": {"name": "r²SCAN with spin–orbit coupling", "program": "dft", "known_error": "In our tests on 11 semiconductors with no atom heavier than tellurium, r²SCAN's split-off energies were typically 5% under the measured ones (in Carrier and Wei, arXiv:cond-mat/0403409), while its gaps are usually too narrow, and its spin splittings have had only one test against measurement (Sakano et al., arXiv:1205.3005)."}, "notes": ["The bands, and so the gap, were made self-consistent with spin–orbit coupling, with no atom moved.", "The crystal has an inversion, which with time reversal keeps every level twofold, so no band's spins are split.", "Coordinates of k are in the reciprocal axes of the conventional cell."], "caution": "The crystal's structure or ground state is in some doubt; see the notes after the results.", "structure": {"cell": {"a": 6.449, "b": 10.098, "c": 4.635, "beta": 95.23}, "sites": [["Ir", "4g", 0, 0.1685, 0], ["Se", "8j", 0.1952, 0.328, 0.291], ["F", "4i", 0.1374, 0, 0.2235]], "relaxed_in": "r²SCAN", "starting_structure": "a calculated one from the Alexandria database"}, "values": {"r²SCAN_gap_without_the_coupling_eV": 0.4, "r²SCAN_gap_with_the_coupling_eV": 0.41, "valence_top_at": "near k = (0.43, 0, 0.31)", "conduction_bottom_at": "zone-boundary point k = (0, 1, 0.5)", "valence_spin_splitting_meV": 0, "valence_spin_splitting_coefficient_α_eV_Å": 0, "conduction_spin_splitting_meV": 0, "conduction_spin_splitting_coefficient_α_eV_Å": 0}, "ground_state": {"method": "r²SCAN", "program": "dft", "energy_above_hull_meV_per_atom": 34, "magnetic_order": "none"}, "notes_on_the_results": {"notes": ["Without the coupling, neither edge is a threefold level that lies clear of the other bands, so no split-off energy is given.", "The remaining notes are on the crystal's structure and ground state.", "In r²SCAN, a gap as narrow as this crystal's is often half the real one, or less."]}, "run_times": {"this_property": ["r²SCAN+SOC single point with band energies (8 atoms, 96 k-points, with a search for the band edges over many further k-points): 17 s on 16 vCPUs (AMD EPYC)."]}}